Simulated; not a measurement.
{"formula": "YPt2", "space_group": "Fd-3m", "property": "surface energy and work function", "of": {"face": "(1 1 1)", "terminations": ["3 Pt, with Y at 1.66 Å beneath it as cut", "Y, with Pt at 0.55 Å beneath it as cut"]}, "method": {"name": "r²SCAN on a slab", "program": "dft", "known_error": "In our r²SCAN tests, work functions were 0.2 eV too low on average and up to 0.7 (37 faces of 16 crystals), and five elements' mean surface energies within 21% of measurement; compounds' are untested."}, "notes": ["The surface stress is rough: in our test on one face of a metal, it went from 0.8 to 1.9 N/m with the mesh and the thickness.", "The cut breaks 35.5 Y–Pt (3.17 Å), 11.8 Pt–Pt (2.70 Å) and 3.9 Y–Y (3.31 Å) bonds per nm², for the two new faces together.", "The slab's two sides differ, so its energy and stress are their means, and any pair of numbers is in the order of the terminations.", "The slab is bare and stoichiometric. A learned potential (PET-OMat) chose its cut and starting positions, from which r²SCAN relaxed it, with its middle held. A reconstruction may have been missed, and no other thickness was tried.", "The values leave out spin–orbit coupling.", "The remaining notes are on the crystal's structure and ground state.", "A real form can lie above another if it is made at high pressure or temperature. DFT can also misrank two forms, as r²SCAN puts rutile above anatase, and hcp Co above bcc."], "structure": {"origin_choice": 2, "cell": {"a": 7.647}, "sites": [["Y", "8a", 0.125, 0.125, 0.125], ["Pt", "16d", 0.5, 0.5, 0.5]], "relaxed_in": "r²SCAN", "starting_structure": "a measured one from the Crystallography Open Database", "slab": {"atoms": 24, "thickness_A": 17.7, "surface_cell": {"a": 5.41, "b": 5.41, "gamma": 120.0}}}, "values": {"mean_surface_energy_J_per_m2": 1.73, "work_function_eV": [4.86, 3.78], "mean_tensile_surface_stress_averaged_over_directions_N_per_m": 1.5, "outer_atoms_move_out_from_slab_middle_A": [{"Pt": -0.14}, {"Y": -0.08}]}, "ground_state": {"method": "r²SCAN", "program": "dft", "energy_above_hull_meV_per_atom": 45, "magnetic_order": "none"}, "notes_on_the_results": {"notes": ["Another cut of this face gives 1.64 J/m², as the mean of its two sides.", "Another cut of this face gives 1.74 J/m².", "The remaining notes are on the crystal's structure and ground state.", "The crystal lies 45 meV per atom above another structure of this formula, one from our own calculations in space group Cmcm."]}, "run_times": {"this_property": ["The learned potential PET-OMat, first guess at the structure, which DFT may not use (6 atoms): 11 s on 4 vCPUs (AMD EPYC).", "The learned potential PET-OMat, screening and relaxations of candidate slabs, 3 runs (at most 112 atoms): from 39 s (1 face) to 3.3 min (7 faces) on 16 vCPUs, summing to 5.0 min.", "r²SCAN relaxation in a fixed cell, 6 runs (cell with vacuum): from 28 s (24 atoms, 49 k-points, 5 steps) to 3.8 min (48 atoms, 28 k-points, 9 steps) on 16 vCPUs (AMD EPYC), summing to 9.1 min.", "r²SCAN single point, 8 runs: from 29 s (24 atoms, 100 k-points, cell with vacuum) to 3.0 min (48 atoms, 60 k-points, cell with vacuum) on 16 vCPUs (AMD EPYC), summing to 9.9 min.", "r²SCAN single point, 2 runs (6 atoms): 38 s (1,500 k-points) and 45 s (1,920 k-points) on 4 vCPUs (AMD EPYC).", "Together these used 6.5 vCPU-hours.", "These runs were for 6 cuts of its faces together."]}}